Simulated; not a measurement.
{"property": "binding of a point defect to a dislocation", "host": "ZnO", "host_structure": "wurtzite", "dislocation": "threading edge (a-type) dislocation", "burgers_vector": "1/3⟨11-20⟩, 3.24 Å long", "line": "[0001]", "glide_plane": "{1-100}", "form": "8 ring (rings as seen along the line)", "defect": "interstitial Na", "series": ["Interstitials at the threading edge (a-type) dislocation (8 ring) in ZnO, by defect", "Interstitial Na at the dislocations of ZnO, by dislocation"], "definition": "The defect's energy in the perfect crystal less that at its best place found at the core, each over the same cell without it, so that a positive value means attraction. The defect is defined by the atoms added and removed, and may take any shape. The main value has the Fermi level at the middle of each method's own gap, and on each side the charge that HSE06 makes stable there, among those found. The cores' own bands keep their filling.", "cell": "A periodic cell of 680 atoms, 10.4 Å long along the line, has two straight dislocations of opposite sign. Each lies 18 Å from the nearest other, and the cell was strained to cancel its mean stress, except along the line. One dislocation takes the defect.", "method": "Plane-wave PAW DFT in our DFT code, at 0 K, with no vibrations or spin–orbit coupling. Every run has a cutoff of 330 eV (the middle of its fade, and below the program's default for many elements) and Gaussian smearing of 0.01 eV. r²SCAN relaxed the structures, at its own lattice. The values in HSE06 and a dielectric-dependent r²SCAN hybrid (23.0% exact exchange, which is 1/ε∞ in r²SCAN) are single points on those. Each supercell's energy follows our DFT code's search for lower electronic states, magnetic ones included. The reference is a perfect supercell of 672 atoms with the same length along the line. Forces are under 0.02 eV/Å, at the k-point (¼, ¼, ¼). Charged cells have Kumagai and Oba's correction, with r²SCAN's static permittivity (a mean of 9.1), and the two cells are aligned by the potential at the atoms farthest from the cores. A charge counts only where our own test finds its carriers bound to the defect, and not spread through the cell or along a core. A carrier that only a hybrid's own relaxation would trap is missed.", "search": "At the core the learned potential PET-MAD made 96 relaxations, from unlike hollows and other places and from random leaps. At each charge of the main search another learned potential relaxed 76 starts. In 56 more in all, the interstitial had changed places with a near atom. DFT relaxed 11 structures: the lowest of those, and at other charges its own lowest. The perfect crystal was searched likewise, with 4 in DFT.", "known_errors": "This kind of calculation missed its small check against measurements. In Si, r²SCAN binds neutral O 44% and neutral B 90% more strongly than measured, and neutral Au 53% more weakly, though measurements average over sites. A weaker check of sites, mostly against images of nitride alloys, passed with 9 of 10: in eight cases in GaN, AlN and diamond (four from one experiment) r²SCAN puts the solute on the observed side of the core, as its size alone would, and in GaN it picks the dislocation that gathers more Al, but not the one that gathers more Mg. Binding energies in other hosts, and the charge levels, are unchecked. In 15 repeats, a cell with 1.8 times the atoms changed r²SCAN's binding by 0.025 eV (3%) on average, and by up to 0.08 eV (20%) for a charged dopant in GaAs. In 5, a longer line changed it by 0.016 eV (1%) on average. In 29 random cases, two searches from different seeds, one twice as wide and neither with exchanges of atoms, gave main values within 0.05 eV in 25. For a vacancy and an interstitial in SiC they differed by 0.6 and 0.7 eV (19 and 66%). In 6 cases the energy at some charge differed by over 0.1 eV, so the other charges and the levels are less sure. On 67 bindings in 14 semiconductors, r²SCAN in VASP differed by 0.024 eV (2%) on average, and at most by 0.18 eV (43%), for Cu in InP. That leaves out five in which VASP ended in another spin state, and those in which it gave no value. In 58 tests of r²SCAN, PBEsol and RPBE on small cells, these settings gave forces within 0.5% of those at 600 eV with the default cores.", "doubts": ["Some of these results are doubtful; see the notes after them."], "charge": {"at_the_core": 1, "in_the_perfect_crystal": 1}, "binding_energy_eV": {"r²SCAN": 1.49, "HSE06": 1.6, "dielectric-dependent r²SCAN hybrid": 1.91}, "agreement": "All find attraction. They span 0.42 eV, or 25% of their mean size.", "by_charge": {"+3": {"r²SCAN at the core": "leaves holes in a band", "r²SCAN in the perfect crystal": "not calculated"}, "+1": {"r²SCAN at the core": "3 O at 2.17–2.29 Å, 0.0 μB", "r²SCAN in the perfect crystal": "6 O + 6 Zn at 2.15–2.65 Å, 0.0 μB", "binding_eV": {"r²SCAN": 1.49, "HSE06": 1.6}}, "0": {"r²SCAN at the core": "leaves electrons in a band", "r²SCAN in the perfect crystal": "leaves electrons in a band"}, "−1": {"r²SCAN at the core": "leaves electrons in a band", "r²SCAN in the perfect crystal": "not calculated"}}, "charge_levels": {"about": "Transitions between the charges that count, in eV above the perfect crystal's valence edge, so with no shallow, hydrogen-like ones. HSE06 has only the charges that r²SCAN makes stable in or near its gap, at the core or in the crystal. The core's are given only within the window in which the clean core stays neutral, as judged by the clean array's bands and by opening or forming a bond to trap two carriers, with like trials of one.", "r²SCAN": {"crystal's_gap": 1.26, "in_the_perfect_crystal": "none found", "window": [0.18, 1.19], "at_the_core": "none found", "binding_eV_with_the_Fermi_level_at_the_window's_ends": [1.49, 1.49]}, "HSE06": {"crystal's_gap": 2.54, "in_the_perfect_crystal": "none found", "window": [0.21, 2.45], "at_the_core": "none found", "binding_eV_with_the_Fermi_level_at_the_window's_ends": [1.6, 1.6]}}, "by_place": {"about": "r²SCAN's binding at each unlike place that it relaxed, with the charge +1 there and in the perfect crystal.", "columns": ["x from the core's middle (Å)", "y", "the clean site's volume (% over the crystal's)", "nearest atoms", "binding (eV)"], "rows": [[2.8, 1.5, 1.2, "3 O at 2.17–2.29 Å", 1.49], [0.0, 1.3, 3.7, "4 O at 2.17–2.59 Å", 1.41], [1.7, 2.8, 3.9, "4 O + 3 Zn at 2.19–2.71 Å", 1.34], [-0.2, 0.6, 4.9, "6 O + 4 Zn at 2.12–2.65 Å", 1.14], [1.6, 3.0, 4.0, "6 O + 3 Zn at 2.22–2.74 Å", 1.0]]}, "structures_in_r²SCAN": {"about": "Of the main states. Atoms are given in Å from the guest, with z along the line, and at the core y normal to {1-100}. The crystal's nearest neighbours are 1.97 Å apart. An interstitial's clean site is the six nearest atoms of the clean cell. A Löwdin charge depends on its basis, and suits only a comparison of the two places.", "clean_core": {"period_ang": 5.21, "in_5.21_ang_of_line": {"rings_of_3_4_5_or_7_atoms": {}, "atoms_without_their_four_usual_neighbours": {"O bonded to 3 Zn": 1, "Zn bonded to 3 O": 1}}, "shortest_and_longest_bonds_ang": {"Zn–O": [1.86, 2.1]}, "least_and_greatest_bond_angle_deg": [86, 135]}, "at_the_core": {"ang_from_the_core's_middle": 3.1, "side": "away from the extra half-plane (stretched)", "clean_site's_Voronoi_volume_percent_over_the_crystal's": 1.2, "electron's_potential_energy_at_the_clean_site_over_the_far_atoms'_eV": -0.05, "nearest_atoms": "3 O at 2.17–2.29 Å", "host_atoms_that_moved_over_0.3_bonds": 6, "Lowdin_charge_e": 0.67, "moment_added_to_the_cell_muB": 0.0, "charge_correction_eV": 0.05, "atoms": ["Na 0.00 0.00 0.00", "O 0.93 1.32 -1.45", "O -0.09 -1.62 -1.48", "O -2.04 -0.10 1.05", "O 2.44 0.46 1.14", "Zn -2.63 -0.25 -0.74", "Zn 2.62 0.51 -0.88", "Zn 1.15 1.55 2.09", "Zn -0.06 -2.10 2.08", "Zn 1.48 -2.58 -0.88", "O 1.49 -2.58 1.11", "Zn 0.49 3.11 -0.84", "O 0.48 3.09 1.17", "Zn -1.37 -2.94 -0.89", "O -1.39 -2.99 1.07", "O 2.91 -1.35 -1.42"]}, "in_the_perfect_crystal": {"nearest_atoms": "6 O + 6 Zn at 2.15–2.65 Å", "host_atoms_that_moved_over_0.3_bonds": 0, "Lowdin_charge_e": 0.68, "moment_added_to_the_cell_muB": 0.0, "charge_correction_eV": 0.06, "atoms": ["Na 0.00 0.00 0.00", "O 1.62 -0.94 1.07", "O 0.00 1.87 1.07", "O -1.62 -0.94 1.07", "O 1.57 0.90 -1.46", "O 0.00 -1.81 -1.46", "O -1.57 0.90 -1.46", "Zn 0.00 2.13 -1.01", "Zn -1.84 -1.06 -1.00", "Zn 1.84 -1.06 -1.01", "Zn 1.69 0.97 1.80", "Zn -1.69 0.97 1.80", "Zn 0.00 -1.95 1.80"]}}, "notes_on_the_results": {"doubts": ["Atoms over two bonds from the defect moved by up to 0.7 Å, so the core has shifted or been rebuilt, and the value holds for one defect in each 10 Å of line."]}, "run_times": ["r²SCAN relaxation of the host alone in the dipole's cell, with a search for lower electronic states, in our DFT code (680 atoms): 58 s on one H100.", "a search of a defect's sites and shapes, with the learned potential PET-MAD, 2 runs (672 to 680 atoms): 525 to 539 s each on 16 vCPUs (Intel Xeon).", "r²SCAN relaxation of the defect in the dipole's cell, with a search for lower electronic states, in our DFT code, 11 runs (681 atoms): 41 to 97 s each on one H100.", "relaxations with a learned potential, and not DFT, 10 runs (673 to 681 atoms): 8 to 34 s each on one shared H100.", "r²SCAN relaxation of the host after the guest has left, in the dipole's cell, with a search for lower electronic states, in our DFT code (680 atoms): 58 s on one H100.", "HSE06 single point of the defect in the dipole's cell, with a search for lower electronic states, in our DFT code (681 atoms): 90 s on one H100.", "HSE06 single point of the host alone in the dipole's cell, with a search for lower electronic states, in our DFT code (680 atoms): 89 s on one H100.", "r²SCAN relaxation of carriers that the clean core traps, in the dipole's cell, with a search for lower electronic states, in our DFT code, 9 runs (680 atoms): 41 to 124 s each on one H100.", "dielectric-dependent r²SCAN hybrid single point of the defect in the dipole's cell, with a search for lower electronic states, in our DFT code (681 atoms): 114 s on one H100.", "dielectric-dependent r²SCAN hybrid single point of the host alone in the dipole's cell, with a search for lower electronic states, in our DFT code (680 atoms): 114 s on one H100.", "r²SCAN relaxation of the host alone in the perfect supercell, with a search for lower electronic states, in our DFT code (672 atoms): 620 s on 32 vCPUs (AMD EPYC).", "r²SCAN relaxation of the defect in the perfect supercell, with a search for lower electronic states, in our DFT code, 4 runs (673 atoms): 42 to 44 s each on one H100.", "HSE06 single point of the defect in the perfect supercell, with a search for lower electronic states, in our DFT code (673 atoms): 85 s on one H100.", "HSE06 single point of the host alone in the perfect supercell, with a search for lower electronic states, in our DFT code (672 atoms): 86 s on one H200.", "dielectric-dependent r²SCAN hybrid single point of the defect in the perfect supercell, with a search for lower electronic states, in our DFT code (673 atoms): 122 s on one H100.", "dielectric-dependent r²SCAN hybrid single point of the host alone in the perfect supercell, with a search for lower electronic states, in our DFT code (672 atoms): 106 s on one H200."]}